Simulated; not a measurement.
{"formula": "Na5Zr2F13", "space_group": "C2/m", "property": "Seebeck coefficient against doping and temperature", "of": {"carriers": "holes"}, "method": {"name": "Boltzmann equation at a constant relaxation time, on r²SCAN's bands with spin–orbit coupling", "program": "The DFT code and BoltzTraP2 26.3.1", "known_error": "In our only tests with gaps over 1 eV in r²SCAN, on three oxides and TiCoSb, whose gaps reach 2.2 eV, it fell short of all 14 measured coefficients, typically by a third. Our checks add no k-points between the lines that a note describes, so a value can occasionally be off by several times what they show, above all where many bands cross near an edge, as in a supercell."}, "notes": ["Each mass is that of one parabolic band with as many holes and the same conductivity or Seebeck coefficient.", "While one sign of carrier conducts, the coefficient depends on how the relaxation time changes with energy, and not on its length. The second set of values has scattering in proportion to the density of states, which in doped crystals missed measurements by more, nearly always falling short, and sometimes had the wrong sign.", "Doping only moves the Fermi level in the static crystal's bands, which is crude at 10²¹ per cm³. Phonon drag and polarons are left out, and whether the crystal can be so doped or so heated isn't calculated.", "The remaining notes are on the crystal's structure and ground state.", "The gap of a halide in r²SCAN is typically 25 to 35% too narrow, by our tests."], "caution": "Some of these results are doubtful; see the notes after them.", "values": {"net_doping_per_cm3": [1e+18, 1e+19, 1e+20, 1e+21], "seebeck_coefficient_microvolt_per_K": {"300 K": [789, 591, 392, 191], "600 K": [828, 630, 431, 231], "900 K": [858, 659, 461, 262]}, "seebeck_coefficient_with_scattering_by_density_of_states_microvolt_per_K": {"300 K": [799, 600, 402, 202], "600 K": [825, 626, 427, 225], "900 K": [844, 645, 447, 246]}, "seebeck_coefficient_by_axis_microvolt_per_K": {"best conducting": {"300 K": [792, 593, 394, 193], "600 K": [825, 627, 428, 227], "900 K": [850, 652, 454, 254]}, "second": {"300 K": [772, 574, 375, 175], "600 K": [864, 666, 468, 276], "900 K": [929, 731, 533, 338]}, "third": {"300 K": [746, 547, 348, 148], "600 K": [858, 659, 462, 272], "900 K": [917, 719, 521, 326]}}, "conductivity_over_relaxation_time_1e18_per_ohm_m_s": {"300 K": [0.0045, 0.045, 0.44, 4.3], "600 K": [0.0035, 0.035, 0.34, 3.3], "900 K": [0.0026, 0.026, 0.26, 2.5]}, "conductivity_over_relaxation_time_by_axis_1e18_per_ohm_m_s": {"best conducting": {"300 K": [0.012, 0.12, 1.2, 12], "600 K": [0.0096, 0.096, 0.95, 9.1], "900 K": [0.0071, 0.071, 0.7, 6.7]}, "second": {"300 K": [0.0006, 0.006, 0.06, 0.55], "600 K": [0.00048, 0.0048, 0.048, 0.47], "900 K": [0.00047, 0.0047, 0.047, 0.47]}, "third": {"300 K": [0.00042, 0.0042, 0.041, 0.34], "600 K": [0.00029, 0.0029, 0.029, 0.28], "900 K": [0.00028, 0.0028, 0.028, 0.27]}}, "fermi_level_below_the_valence_band_top_eV": {"300 K": [-0.19, -0.13, -0.07, 0.0], "600 K": [-0.42, -0.3, -0.18, -0.05], "900 K": [-0.66, -0.48, -0.3, -0.12]}, "conductivity_mass_in_electron_masses": {"300 K": [6.3, 6.3, 6.3, 6.6], "600 K": [8.2, 8.2, 8.2, 8.6], "900 K": [11, 11, 11, 11]}, "seebeck_mass_in_electron_masses": {"300 K": [9.9, 9.9, 9.8, 8.9], "600 K": [6.7, 6.7, 6.6, 6.2], "900 K": [5.6, 5.6, 5.6, 5.4]}, "highest_power_factor_over_relaxation_time_1e10_W_per_m_K2_s": {"300 K": 16, "600 K": 18, "900 K": 17}, "doping_at_that_power_factor_per_cm3": {"300 K": 1e+21, "600 K": 1e+21, "900 K": 1e+21}, "seebeck_coefficient_at_that_power_factor_microvolt_per_K": {"300 K": 191, "600 K": 231, "900 K": 262}, "gap_of_these_bands_eV": 7.03}, "structure": {"cell": {"a": 11.559, "b": 5.485, "c": 8.403, "beta": 97.22}, "sites": [["Na", "2a", 0, 0, 0], ["Na", "4i", 0.1642, 0, 0.4278], ["Na", "4i", 0.2778, 0, 0.8454], ["Zr", "4i", 0.4266, 0, 0.255], ["F", "2d", 0, 0.5, 0.5], ["F", "8j", 0.0623, 0.261, 0.249], ["F", "8j", 0.134, 0.2729, 0.9312], ["F", "8j", 0.1821, 0.2616, 0.6431]], "relaxed_in": "r²SCAN", "starting_structure": "a calculated one from the Materials Project"}, "ground_state": {"method": "r²SCAN", "program": "dft", "energy_above_hull_meV_per_atom": 0, "magnetic_order": "none"}, "notes_on_the_results": {"notes": ["The holes are so heavy that they may hop rather than move in bands, which the calculation assumes.", "The bands have a gap of 7.03 eV, against a gap of 7.04 eV without spin–orbit coupling.", "Within 0.3 eV of their top, the valence bands have maxima at the zone-boundary point k = (1, 0, −0.5) (one valley, shared by 2 bands), at Γ (one valley, 0.14 eV lower), at the zone-boundary point k = (1, 0, −0.5) (one valley, 0.21 eV lower) and at the zone-boundary point k = (1, 0, −0.5) (one valley, 0.24 eV lower). Here k is in the reciprocal axes of the conventional cell. Valleys with a barrier of under 15 meV between them count as one. Where two bands cross, the interpolation can make the crossing look like a valley.", "The sums count the calculated bands' states within 1.2 eV of the band edges, with BoltzTraP2's limit on the Fermi function's argument (fd._FD_XMAX) set to 60. For the second set, our script finds the mean squared velocity at each energy in bins of 0.005 meV, on up to eight randomly shifted k-meshes.", "BoltzTraP2 interpolated the bands from 351 k-points that symmetry leaves distinct, and misses further points near the edges by about 1 meV. The crystal's lattice planes lie up to 8.3 Å apart, so each k-point near a band edge was put on a line of 12 across the zone, at right angles to those planes. As a check, the sums were repeated with lines of half as many, and with a Fourier series that is smoother from one line to the next, each time with other random shifts. That changes the given tables of Seebeck coefficients and conductivities by 3% or less, with a coefficient's size taken as at least 86 μV/K and at most 500.", "The values without an axis are for grains of all orientations side by side. In so low a symmetry the axes are the conductivity's principal ones, which are found anew at each doping and temperature. It can conduct under 5% as well along the second and along the third as it does at best, so the coefficient there is of little use.", "The highest power factor is sought among the dopings of 10¹⁷ to 10²¹ per cm³ that give the coefficient the carriers' own sign, and leave the Fermi level within 0.5 eV of the gap. At 300, 600 and 900 K it is still rising at one of those limits.", "The remaining notes are on the crystal's structure and ground state.", "Learned potentials relaxed some other structures of this formula and put them higher, and DFT didn't calculate them, so one may still be lower."]}, "run_times": {"this_property": ["r²SCAN+SOC single point with band energies, 2 runs (20 atoms, 36 k-points): 27 s (bands at 53 k-points) and 40 s (bands at 102 k-points) on 16 vCPUs (AMD EPYC).", "r²SCAN+SOC single point with band energies, 2 runs (20 atoms, 36 k-points, bands at 121 k-points): 78 to 98 s each on 16 vCPUs (Intel Xeon).", "BoltzTraP2, band interpolation and Boltzmann transport, 3 runs (20 atoms, 23 bands): from 25 s to 35 s (both of those: 351 irreducible k-points) on 4 vCPUs (AMD EPYC), summing to 95 s.", "BoltzTraP2, band interpolation and search for valleys (20 atoms, 23 bands, 115 irreducible k-points): 2 s on 4 vCPUs (AMD EPYC).", "Together these used 71 vCPU-minutes."]}}